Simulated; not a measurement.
{"formula": "Na2Rh2NpS6", "space_group": "C2/m", "property": "orbital make-up of the electronic states", "method": {"name": "r²SCAN, with Löwdin's projections of the states", "program": "our DFT code", "known_error": "In our tests on 61 crystals, our DFT code and VASP agreed within 0.05 eV on a centre and 1 point on a share nine times in ten, but another choice of orbitals often changes a share by 10 to 60% of itself, and typically moves a centre by 0.1 eV, or by 0.3 for an early metal's d and 0.7 for a metal's p."}, "notes": ["Our DFT code projects the states on free atoms' orbitals, made orthogonal by Löwdin's method, and our own script averages over energy, so counts and shares are approximate.", "A shell's centre is the mean energy of the middle 80% of its filled states, over all its element's atoms, and its marks are the means around their 10% and 90% points. Its count includes its share of the bonds, so a formally empty shell has one too.", "Energies are from the valence-band top, and states are counted down to −12 eV, or −17 for Np 6d and S 3p. A shell may have gaps between its marks, so its centre is a mean and needn't be a level. Weight in a distant band can pull a mark far out, and the centre too.", "In reality the 5f states of Np are much changed by spin–orbit coupling and by correlation, which are left out, so their figures are only a rough guide.", "The shares of the highest filled and the lowest empty state are means over any states that are degenerate with them. Those within 0.3 eV can differ, since a flatter band nearby can outweigh that state.", "The rest of the states lies in shells that aren't named, such as most elements' outer s, or in no orbital, as between the atoms. Most metals' empty p shells aren't projected on, so their neighbours' counts and shares take in part of that weight.", "The d shell of Np is wide enough to take in part of the neighbours' states, so its weight in the filled states can be too high.", "The remaining notes are on the crystal's structure and ground state.", "A partly filled 5f shell has several states in r²SCAN, and a calculation can end in one that is up to 0.1 eV per atom above the lowest, with another gap and another ranking of the magnetic orders.", "The ground state's moments on neptunium are the spins alone, without the orbital moments that spin–orbit coupling brings. The real moments on neptunium, and their order, may be quite different, or they may vanish.", "r²SCAN puts the filled 5f levels of neptunium too high and the empty ones too low, so the real gap may be much wider than r²SCAN's.", "r²SCAN can choose the wrong magnetic order, or give one to a crystal that really has none."], "caution": "The crystal's structure or ground state is in some doubt; see the notes after the results.", "values": {"filled_shells": {"Rh 4d": {"electrons_per_atom": 7.8, "centre_eV": -2.64, "lower_mark_eV": -4.8, "upper_mark_eV": -0.7}, "Np 6d": {"electrons_per_atom": 2.4, "centre_eV": null, "lower_mark_eV": null, "upper_mark_eV": -1.4}, "Np 5f": {"electrons_per_atom": 4.0, "centre_eV": -0.51, "lower_mark_eV": -2.1, "upper_mark_eV": -0.1}, "S 3p": {"electrons_per_atom": 4.5, "centre_eV": -3.02, "lower_mark_eV": -5.0, "upper_mark_eV": -0.9}}, "shares_within_0.3_eV_of_the_valence_band_top_percent": {"Np 5f": 75, "S 3p": 14, "Rh 4d": 9, "the rest": 1}, "shares_within_0.3_eV_of_the_conduction_band_bottom_percent": {"Np 5f": 43, "Rh 4d": 26, "S 3p": 20, "Np 6d": 2, "the rest": 9}, "shares_of_the_highest_filled_state_percent": {"Np 5f": 68, "S 3p": 20, "Rh 4d": 11, "the rest": 1}, "shares_of_the_lowest_empty_state_percent": {"Np 5f": 39, "Rh 4d": 31, "S 3p": 16, "Np 6d": 2, "the rest": 12}}, "structure": {"cell": {"a": 6.098, "b": 10.859, "c": 7.116, "beta": 106.36}, "sites": [["Na", "4g", 0, 0.1596, 0], ["Rh", "4h", 0, 0.3339, 0.5], ["Np", "2c", 0, 0, 0.5], ["S", "4i", 0.3011, 0, 0.2914], ["S", "8j", 0.2473, 0.1853, 0.704]], "relaxed_in": "r²SCAN", "starting_structure": "a calculated one from the Alexandria database"}, "ground_state": {"method": "r²SCAN", "program": "our DFT code", "energy_above_hull_meV_per_atom": 17, "magnetic_order": "antiferromagnetic", "kind_of_order_is_decided_in_this_method": false}, "notes_on_the_results": {"notes": ["Part of Np 6d lies far down, among the s bands, which pull its lower mark down to −12.9 eV, and can pull its centre too, which comes out at −5.04 eV, so neither is given as a value.", "The remaining notes are on the crystal's structure and ground state.", "The magnetic order is undecided, since the orders that were compared may have ended in different structures or states."]}, "run_times": {"this_property": ["Our DFT code, r²SCAN single point with density of states (22 atoms, 60 k-points, 480-point k-mesh for the density of states, spin-polarised): 11 min on 16 vCPUs (Intel Xeon)."]}}